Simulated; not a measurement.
{"formula": "TbRh3B", "space_group": "Pm-3m", "property": "plasma frequency and Fermi velocity", "method": {"name": "r²SCAN", "program": "Our DFT code and BoltzTraP2 26.3.1", "known_error": "In our tests on 28 metals, its plasma frequencies missed the measured ones by 13% in the median and were mostly too high, most of all in the magnets Fe and FeSn, at 1.7 and 2.6 times the measured."}, "notes": ["BoltzTraP2 interpolated the bands from 280 irreducible k-points. The sums over the Fermi surface are at 300 K, without spin–orbit coupling. The plasma frequency is Drude's, unscreened. All electrons are taken to have one mean free path λ, which isn't calculated. Correlations that make electrons heavier are left out.", "These are the figures of the magnetic order that is given, and can change much with that order.", "The remaining notes are on the crystal's structure and ground state.", "Tb is calculated as trivalent, with its 4f electrons held in the core, so their moment and levels are left out. Its PAW file is pslibrary's, regenerated with an added f projector that was set by agreement with VASP."], "caution": "The crystal's structure or ground state is in some doubt; see the notes after the results.", "structure": {"cell": {"a": 4.175}, "sites": [["Tb", "1a", 0, 0, 0], ["Rh", "3c", 0, 0.5, 0.5], ["B", "1b", 0.5, 0.5, 0.5]], "relaxed_in": "r²SCAN", "starting_structure": "a measured one from the Crystallography Open Database"}, "values": {"plasma_frequency_eV": 3.62, "rms_fermi_velocity_1e5_m_per_s": 3.48, "resistivity_times_mean_free_path_1e-16_ohm_m2": 15.0, "spin_polarisation_of_current_percent": -28}, "ground_state": {"method": "r²SCAN", "program": "our DFT code", "energy_above_hull_meV_per_atom": 0, "magnetic_order_without_4f_moments": "ferromagnetic", "kind_of_order_is_decided_in_this_method": false}, "notes_on_the_results": {"notes": ["The mean plasma frequency is 2.17 eV for the majority spin and 2.90 eV for the minority spin, which add in squares. In these sums the two spins have 0.31 and 0.30 states per eV and atom, with root-mean-square velocities of 2.92 and 3.98 × 10⁵ m/s. With one relaxation time, the current's spin polarisation is 28%, in favour of the minority spin.", "The remaining notes are on the crystal's structure and ground state.", "The magnetic order is undecided, since the lowest states are too close to rank with confidence. DFT often gives a metal weak moments, outside its 4f shells, that the real one lacks, so this one's may not be real."]}, "run_times": {"this_property": ["Our DFT code, r²SCAN single point with band energies, 2 runs (5 atoms, 1,372 k-points, spin-polarised): 15 s (bands at 56 k-points) and 18 s (bands at 110 k-points) on 4 vCPUs (AMD EPYC).", "Our DFT code, r²SCAN single point with band energies, 3 runs (5 atoms, 1,372 k-points, spin-polarised): from 8 s (bands at 280 k-points) to 10 s (bands at 320 k-points) on 16 vCPUs (AMD EPYC), summing to 28 s.", "BoltzTraP2, band interpolation and Boltzmann transport, 3 runs (5 atoms, 10 bands): from 9 s (110 irreducible k-points) to 14 s (280 irreducible k-points) on 4 vCPUs (AMD EPYC), summing to 34 s.", "Together these used 12 vCPU-minutes."]}}